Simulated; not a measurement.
{"formula": "BiSc5Te4", "space_group": "Immm", "property": "optical response and colour of a metal", "method": {"name": "r²SCAN+rVV10", "program": "dft", "known_error": "In our tests on 21 metals, its reflectance near 633 nm missed the measured one by 4 percentage points in the median, but by 19 to 28 in copper, TiN and AuAl₂, and in an earlier test by 38 in VN."}, "notes": ["The spectrum is that of independent particles, without local fields or spin–orbit coupling. The free electrons' damping isn't calculated, but taken as 0.1 eV. The transitions between bands are smeared by 0.1 eV, and their lifetimes, which would smooth peaks and dips, are left out.", "A reflectance is a flat surface's at normal incidence, and the colour is that of its mirror reflection in daylight. They and ε are means over polarisations. The film is free-standing and has that mean ε, and the sunlight is AM1.5G. The sphere is far smaller than the wavelength, and a value for a range is a mean over photon energy. The dip is the lowest clear local minimum from 390 to 750 nm, and its place is only rough.", "The lowest plasmon is taken as the first energy at which ε₁ rises through zero with an ε₂ under 2, or under 5 if that zero is sharp. The strongest peak of energy loss can lie far higher. Over 8 eV ε₁ often grazes zero, so the plasmon can be many eV wide, and another zero could have counted. Its energy hasn't been tested against measurement."], "values": {"unscreened_plasma_energy_of_free_electrons_eV": 4.32, "least_unscreened_plasma_energy_over_polarisations_eV": 3.94, "polarisation_of_plasmon_and_onset": "along b", "lowest_plasmon_eV": 16.84, "interband_onset_eV": null, "reflectance_percent": {"450 nm": 30, "550 nm": 26, "633 nm": 27, "650 nm": 27}, "permittivity_at_633_nm": {"ε1": 3.3, "ε2": 5.9}, "dip_in_reflectance": {"wavelength_nm": 570, "reflectance_percent": 26}, "interband_ε2": {"0.5 eV": 13, "0.75 eV": 5.7, "1 eV": 4.4, "1.25 eV": 4.8, "1.5 eV": 4.8, "2 eV": 5.7, "3 eV": 7.1, "5 eV": 9.0}, "colour_CIELAB": {"L*": 59, "a*": 2, "b*": -5, "C*": 5}, "sunlight_absorbed_by_an_opaque_piece_percent": 56, "daylight_through_a_10_nm_film_percent": 55, "width_of_hyperbolic_range_eV": 0.0, "absorption_of_a_small_sphere_in_water_um2_per_um3": {"400 to 700 nm": 16, "700 to 1350 nm": 17}, "mean_interband_ε2_from_800_to_2500_nm": 5.6}, "structure": {"cell": {"a": 4.159, "b": 5.881, "c": 20.826}, "sites": [["Bi", "2a", 0, 0, 0], ["Sc", "2d", 0.5, 0, 0.5], ["Sc", "4j", 0.5, 0, 0.1007], ["Sc", "4j", 0.5, 0, 0.3], ["Te", "4i", 0, 0, 0.2006], ["Te", "4i", 0, 0, 0.3997]], "relaxed_in": "r²SCAN+rVV10", "starting_structure": "a calculated one from the Alexandria database"}, "ground_state": {"method": "r²SCAN+rVV10", "program": "dft", "energy_above_hull_meV_per_atom": 61, "magnetic_order": "none"}, "notes_on_the_results": {"notes": ["The free electrons' plasma energy is 4.32 eV (4.3 along a, 4.7 along b and 3.9 along c). The plasmon is given for light polarised along b, where the crystal conducts best. That polarisation's ε₁ first rises through zero at 1.50 eV, but with an ε₂ of 4.9 that is too damped to count as a plasmon. With such a loss a zero counts only if its width is under a fifth of its energy, and this one's width is 0.59 eV. The lowest zero that is sharp, or has little loss, is the plasmon at 16.84 eV.", "Up to 8 eV, the mean ε₂ of the transitions between bands has local peaks of 10 at 4.0 eV and 9.5 at 6.8 eV. For light polarised along b, the ε₂ of the transitions between bands is already over 1 at 0.3 eV, the lowest energy that is looked at, so no onset is given. A clear window, in which it stays under 1 just above the plasmon, is looked for only where the plasmon lies under 5 eV.", "Between 0.5 and 5 eV, a small sphere of it in water absorbs with its most prominent peak at 1.37 eV, where its cross-section for each volume is 26 μm² per μm³ and ε is −2.5 + 5.1i. By 5 eV that cross-section has risen further, to 46. The sphere's plasmon needs ε₁ near −3.5 and a small ε₂.", "From 5.72 eV to 5.94 eV, ε₁ is negative for one polarisation and positive for another. But to count as hyperbolic it has to be larger in size than ε₂ in both, and no such range is 0.05 eV wide. Within that stretch it comes nearest at 5.80 eV, where ε is 0.59 + 7.0i along a, 0.43 + 7.1i along b and −0.44 + 7.6i along c."]}, "run_times": {"this_property": ["r²SCAN+rVV10 single point with independent-particle optics (10 atoms, 288 k-points, 96 empty bands): 20 min on 16 vCPUs (AMD EPYC)."]}}